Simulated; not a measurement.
{"formula": "La4SiO8", "space_group": "Pnma", "property": "point defect", "of": {"defect": "Zr on La's site", "site": ["La", "4c", 0.0095, 0.25, 0.0124]}, "method": {"name": "HSE06 supercell at one k-point, with the atoms held where r²SCAN left them after a search in PBEsol, and corrected for its size", "program": "VASP 6.6.1, with our DFT code for the band gap and the permittivities, and pydefect 0.10.1 for the correction"}, "notes": ["VASP then ran HSE06 on five of the defect's structures and on the perfect cell, with the atoms held. Those are the states that were stable in r²SCAN or might become so, with any other spin that lay lowest in PBEsol but that neither of the two could hold, and the hybrid hasn't tested any other charge. The valence-band top is the perfect cell's highest level, moved by r²SCAN's step from its k-point to the true top, and the gap of 5.7 eV is HSE06's by our DFT code.", "Each charge's spin was chosen at a k-point that splits degenerate levels, and in PBEsol unless another came close there, so a higher one may be the true one. Only the nearest neighbours are listed, so longer bonds may be left out.", "The remaining notes are on the crystal's structure and ground state.", "The gap in r²SCAN is typically 20 to 30% too narrow, by our tests."], "caution": "Some of these results are doubtful; see the notes after them.", "structure": {"cell": {"a": 18.127, "b": 7.642, "c": 5.795}, "sites": [["La", "4c", 0.0095, 0.25, 0.0124], ["La", "4c", 0.2185, 0.25, 0.0275], ["La", "8d", 0.1053, 0.0085, 0.514], ["Si", "4c", 0.3082, 0.25, 0.4927], ["O", "4c", 0.1166, 0.25, 0.2592], ["O", "4c", 0.1246, 0.25, 0.7688], ["O", "4c", 0.3386, 0.25, 0.7605], ["O", "4c", 0.3764, 0.25, 0.3014], ["O", "8d", 0.0043, 0.5148, 0.26], ["O", "8d", 0.2409, 0.5747, 0.9328]], "relaxed_in": "r²SCAN", "starting_structure": "a guess, made by putting other elements into another crystal's structure, and relaxing or resizing it with learned potentials"}, "values": {"host_band_gap_eV": 5.7, "stable_charges": [1, 0, -1, -2, -3], "transition_levels": [{"charges": "+1/0", "above_valence_band_eV": 4.81, "below_conduction_band_eV": 0.89}, {"charges": "0/-1", "above_valence_band_eV": 4.96, "below_conduction_band_eV": 0.74}, {"charges": "-1/-2", "above_valence_band_eV": 5.35, "below_conduction_band_eV": 0.35}, {"charges": "-2/-3", "above_valence_band_eV": 5.6, "below_conduction_band_eV": 0.1}]}, "ground_state": {"method": "r²SCAN", "program": "our DFT code", "energy_above_hull_meV_per_atom": 0, "magnetic_order": "none"}, "notes_on_the_results": {"notes": ["Charges from +1 to −3 were calculated, in a supercell of 104 atoms whose images lie 9.6 Å apart. There, at one mean-value k-point, away from Γ, VASP relaxed 21 defect structures with PBEsol, and then, with r²SCAN, the best at each charge that the defect held. A relaxation stops, often at its first step in the second functional, once it is predicted to gain under 4 meV more in the first or 8 meV in the second, and that gain is counted. One that runs out of steps may have up to 50 meV left. The size correction (after Kumagai and Oba) uses a static permittivity of 15.2 to 19.7 by axis. Of three sites it is on the one that is lowest at a charge of +1, by 0.34 and 0.96 eV in PBEsol. Its other charges were started only there, and on another site its levels may differ.", "As the Fermi level rises through the gap, the defect's charge goes from +1 to 0, then −1, then −2, then −3. (+1/0) lies 4.81 eV above the valence-band top and 0.89 eV below the conduction-band bottom. (0/−1) lies 4.96 eV above the valence-band top and 0.74 eV below the conduction-band bottom. (−1/−2) lies 5.35 eV above the valence-band top and 0.35 eV below the conduction-band bottom. (−2/−3) lies 5.60 eV above the valence-band top and 0.10 eV below the conduction-band bottom.", "Counting from the valence-band top, the study from r²SCAN's energies, in the same gap, has (+1/0) at 4.68 eV; (0/−1) at 4.86 eV; (−1/−2) at 5.22 eV; (−2/−3) at 5.45 eV.", "At a charge of +1, it has 7 O at 2.14 to 2.31 Å, where La had 7 O at 2.41 to 2.64 Å. At a charge of 0, with one unpaired electron and 70% of the atoms' spin on five La, it has 7 O at 2.15 to 2.29 Å, where La had 7 O at 2.41 to 2.64 Å. At a charge of −1, with two unpaired electrons, it has 6 O at 2.13 to 2.15 Å, where La had 7 O at 2.41 to 2.64 Å (of which 1 O is now 3.37 Å away), and lies 0.3 Å off the site. At a charge of −2, with one unpaired electron and 67% of the atoms' spin on five La, it has 6 O at 2.12 to 2.16 Å, where La had 7 O at 2.41 to 2.64 Å (of which 1 O is now 3.42 Å away), and lies 0.3 Å off the site. At a charge of −3, it has 6 O at 2.12 to 2.16 Å, where La had 7 O at 2.41 to 2.64 Å (of which 1 O is now 3.46 Å away), and lies 0.4 Å off the site.", "Where Zr has a partly filled d or f shell, its levels are less sure, since its structures and spins come from semilocal functionals, and a hybrid too can misplace such a shell. Much of the conduction-band bottom lies on La, whose 4f levels r²SCAN misplaces, so the defect's levels are less sure than usual. That near the conduction-band bottom, and at so high a charge, (−2/−3) may not lie in the gap at all, given the error of the correction for the cell's size.", "The charge 0 is stable by only 0.08 eV, which is within this method's error, so it may not be stable at all. HSE06 often makes so wide a gap too narrow, by a few tenths of an eV or, in the widest, by over 2 eV, so levels may lie further from one edge or both than is given, and one just inside the true gap may be missed."], "on_the_method": {"known_error": "Twenty donors' levels were 0.13 eV from measured ones on average, but the eight deeper than 0.1 eV were 0.3 off and the worst 1.2."}}, "run_times": {"this_property": ["Our DFT code, r²SCAN single point (52 atoms, 12 k-points): 14 s on 4 vCPUs (AMD EPYC).", "Our DFT code, HSE06 single point with band energies (52 atoms, 8 k-points, bands at 2 k-points): 5.4 min on 32 vCPUs (AMD EPYC).", "Our DFT code, r²SCAN single point with band energies (52 atoms, 30 k-points, bands at 4 k-points): 11 s on 16 vCPUs (AMD EPYC).", "Our DFT code, r²SCAN DFPT Γ-point phonons, permittivity and Born charges with their ground state (52 atoms, 12 k-points, further k-points of its own for the field's response): 3.9 min on 16 vCPUs (Intel Xeon).", "pydefect, finite-size charge corrections, 26 runs: 2 to 4 s each on 4 vCPUs, summing to 72 s.", "Its runs, timed or not, include those on the perfect crystal, and the semilocal search for the defect's structures."]}}